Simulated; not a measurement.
{"formula": "Pb2(CO3)Br2", "space_group": "P4/mbm", "property": "band gap under pressure", "method": {"name": "r²SCAN, from cells of slightly less and more volume with the shape and atoms relaxed, at 0 K", "program": "dft", "known_error": "In our tests of r²SCAN on nine mostly stiff crystals without moments, the gap's dE/d ln V was on average 1.0 eV from the measured one and its dE/dP 7 meV per GPa, though a soft crystal's error per GPa can be many times that."}, "notes": ["The slopes leave out spin–orbit coupling, which can change them.", "The remaining notes are on the crystal's structure and ground state.", "The gap in r²SCAN is typically 20 to 30% too narrow, by our tests.", "With spin–orbit coupling a gap in r²SCAN is usually too narrow, so it needn't be nearer the real one than the gap without."], "caution": "Some of these results are doubtful; see the notes after them.", "structure": {"cell": {"a": 8.369, "c": 9.151}, "sites": [["Pb", "8k", 0.162, 0.662, 0.2498], ["C", "4g", 0.3243, 0.8243, 0], ["O", "4g", 0.2139, 0.7139, 0], ["O", "8k", 0.3735, 0.8735, 0.1243], ["Br", "4e", 0, 0, 0.2314], ["Br", "4h", 0.3485, 0.8485, 0.5]], "relaxed_in": "r²SCAN", "starting_structure": "a measured one from the Crystallography Open Database"}, "values": {"gap_slope_with_pressure_meV_per_GPa": 8.2, "gap_slope_with_log_volume_eV": -0.35, "least_direct_gap_slope_with_log_volume_eV": -0.35, "hydrostatic_bulk_modulus_GPa": 43.0}, "ground_state": {"method": "r²SCAN", "program": "dft", "energy_above_hull_meV_per_atom": 0, "band_gap_eV": 3.24, "band_gap_with_spin_orbit_eV": 2.7, "magnetic_order": "none"}, "notes_on_the_results": {"notes": ["With 2% less and more volume (steps of 0.02 in ln V), and the shape and atoms relaxed, the pressure changes by +0.91 and −0.81 GPa, which is a bulk modulus of 43.0 GPa. Each 1% of volume changes a by 0.33% and c by 0.34%.", "The r²SCAN gap changes by +6 meV when squeezed and by −8 meV when stretched, so dE/d ln V is −0.35 eV and dE/dP is 8.2 meV per GPa.", "The gap stays direct, so the least direct gap has nearly the same slope.", "A slope of under 1 eV in the volume is within the method's error, so even its sign is unsure."]}, "run_times": {"this_property": ["r²SCAN relaxation in a fixed cell, 5 runs (32 atoms, 64 k-points): from 15 s (1 step) to 55 s (7 steps) on 16 vCPUs (AMD EPYC), summing to 2.4 min.", "r²SCAN single point with band energies, 3 runs (32 atoms, 3×3×3 k-mesh, bands at 21 k-points): 12 to 15 s each on 16 vCPUs (AMD EPYC), summing to 40 s.", "Together these used 49 vCPU-minutes."]}}